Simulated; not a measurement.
{"formula": "Cd", "space_group": "P6_3/mmc", "property": "the elastic constants, and the bulk, shear and Young's moduli", "method": {"name": "small strains, starting from the crystal as relaxed in r²SCAN+rVV10", "program": "our DFT code", "run_in": "r²SCAN+rVV10", "as_run": ["Our DFT code strained the relaxed crystal, in r²SCAN+rVV10."], "by_quantity": ["bulk modulus: r²SCAN+rVV10, Hill's mean"], "in_general": "The cell is strained slightly along each independent direction, its atoms are relaxed, and the elastic constants are read from the stresses, in the ground state's own method and magnetic order. The moduli are Hill's means for a dense polycrystal at 0 K. They say how a perfect crystal gives at first, and nothing of when it yields or breaks. Our DFT code, VASP or ABINIT gives the forces and stresses, and our own scripts fit the constants to them. Outside our DFT code they also relax the atoms, and they correct VASP's stress for its cutoff."}, "notes": ["Our DFT code strained the relaxed crystal, in r²SCAN+rVV10."], "caution": "Some of these results are doubtful; see the notes after them.", "structure": {"cell": {"a": 2.948, "c": 5.69}, "sites": [["Cd", "2c", "1/3", "2/3", 0.25]], "relaxed_in": "r²SCAN+rVV10", "starting_structure": "a measured one from the Crystallography Open Database"}, "values": {"bulk_modulus_in_GPa": 55, "shear_modulus_in_GPa": 26, "Young's_modulus_in_GPa": 68}, "notes_on_the_results": {"notes": ["Elastic constants in GPa (atoms relaxed under strains of about 2%, x along a and y in the plane of a and b): C₁₁ = 136, C₁₂ = 50.8, C₁₃ = 37.4, C₃₃ = 47.5, C₄₄ = 19.4.", "A polycrystal, by Hill's mean: bulk modulus 54.7 GPa, shear modulus 26.4 GPa, Young's modulus 68.3 GPa, Poisson's ratio 0.29. The crystal is so anisotropic that the mean is only a rough guide, since Reuss's and Voigt's bounds put the bulk modulus between 46.0 and 63.5 GPa."]}, "run_times": {"this_calculation": ["Our DFT code, r²SCAN+rVV10 relaxation in a fixed cell for the elastic constants, 4 runs (2 atoms, 11,760 k-points): from 4 s (1 step) to 38 s (3 steps) on 16 vCPUs (AMD EPYC), summing to 75 s."]}}